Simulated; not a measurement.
{"property": "capture of carriers at a defect's level", "host": "β-Si₃N₄", "formula": "Si3N4", "space_group": "P6_3/m", "defect": "an interstitial C", "symbol": "C_i", "level": "(+2/+1)", "series": ["Capture at the levels of C_i in β-Si₃N₄", "Capture at the (+2/+1) level of C_i in β-Si₃N₄, alone and with a neighbouring defect", "Capture at the (+2/+1) level of interstitials in β-Si₃N₄", "Capture at the (+2/+1) level of interstitial C, in several hosts"], "method": "Every value is calculated by DFT, and not measured, in our plane-wave PAW DFT code. Each is under its method's name: the screened hybrid HSE06; DD-r²SCAN, which is r²SCAN with a share of 1/ε∞ = 0.248 of unscreened exact exchange; the middle-range hybrid HISS; or plain r²SCAN, whose gap is too narrow. The cell has 168 sites, on r²SCAN's lattice, with one mean-value k-point and smooth cutoffs centred on 480 eV (HSE06 and HISS) and 510 eV (DD-r²SCAN and r²SCAN). Each charge's start came from a search of many sites, shapes and spins in r²SCAN and HSE06. HSE06 relaxed those starts. To find two states that a downhill path joins, one charge's structure is then given the other charge and relaxed. Each method relaxed both states at those spins, and followed each along the line through the minima, with closed shells kept unpolarised. Lower electronic states were searched for at both minima's structures, and not at the other points. The points take a looser SCF tolerance than the default, which moved a test's energy by under 0.2 meV. Where the carrier leaves its orbital on the defect, the difference of the two curves is extended as a straight line. Levels have Kumagai and Oba's correction (Phys. Rev. B 89, 195205), and count from that method's own band edges. The ions beyond the cell are added, as a second vibration that a point charge displaces, to the relaxation energies, Huang–Rhys factors, light, barriers and cross-sections. Cross-sections follow Alkauskas, Yan and Van de Walle (Phys. Rev. B 90, 075202), on each method's anharmonic curves. All take HSE06's electron–phonon coupling with the bands within 26 meV of the edge, uncorrected for the cell's charge, and a point charge's Sommerfeld factor at HSE06's harmonic mean mass. That analysis is by our own code. There is no spin–orbit coupling, dispersion term, vibrational entropy or narrowing of the gap by vibrations.", "lab_check": {"result": "This kind missed most of the marks that were set before it was compared with measurements. Only its levels passed. The figures are HSE06's, mostly for Si, Ge and GaN, and no gate oxide or silicon nitride was checked.", "levels": "Passed in HSE06 and DD-r²SCAN, and missed in the other two. 55 of 57 were found, and missed by 0.13 eV on average (10% of the gap), and by up to 0.67. DD-r²SCAN's missed by 0.13, HISS's by 0.18 and r²SCAN's by 0.28. Differences within a host missed by 0.14 eV, which is 90% of their mean size, though those over 0.2 eV had the right sign in 93% of pairs. The only three in oxides (Ga₂O₃ and ZnO) were all about 0.4 eV too shallow (34 to 71% of their depth). HSE06's gaps of GaN and AlN are 8% too narrow, and the other hybrids' 5 to 16% too wide. Oxides' gaps may be further off.", "relaxation_energies": "Missed. 20 were too large by 0.17 eV on average (53% of the measured mean), as an offset and not a factor, and the other hybrids' were larger still. In GaN about 0.07 eV of that comes from how the measured ones are defined. Changes within a host were good to 28%, and those over 0.1 eV had the right sign in 96% of pairs. Ten phonon energies were 37% too low, largely as they leave out the ions beyond the cell.", "light": "Missed. All 16 energies were too low, by 0.45 eV on average (17%; DD-r²SCAN's missed by 12% and HISS's by 11%) and by up to 1.3 in ZnO, though changes over 0.2 eV within a host all had the right sign. Ten widths in GaN were within 11% on average, but their order was unreliable.", "cross_sections": "Missed badly. 30 of 44 got a value. The 16 that release under three times their relaxation energy were off by a median factor of 10, and by up to 10⁵. The other 14 were off by a median factor of about 6,000, and by up to 10¹⁰ or more, nearly all too low, as were all 7 at attractive centres.", "barriers": "Missed. The cross-sections' own had a value for only 11, which missed by 0.02 eV on average, or as much as their size. Of the 16 classical barriers on the curves, 8 were under 0.1 eV, and the rest were 0.12 to 2.3 eV. So a high barrier or a small cross-section here doesn't show that the real capture is slow."}, "known_error": "A random sample, of 69 levels of 25 defects, was repeated in HSE06 in a cell about twice as large, at one k-point. In gaps over 2 eV the levels moved by 0.3% of the gap on average, the relaxation energies by 1.5% of their mean and the barriers by 5% of theirs. In narrower gaps those were 1.3%, 7% and 27%, the last mostly in a few cases. Cross-sections typically moved under twofold, but at worst by over 10⁵ (in Ge). By the later, fuller set of those repeats, about one in nine distances between the minima, and one in seven Huang–Rhys factors, moved by 10% or more. Searching 26 crossings in all coordinates changed their barriers by about 20% of their mean, and lowered 5 by over 0.1 eV. In a small cell, VASP's HSE06 repeated 172 sums of the two relaxation energies to 0.3% of their mean in the wider gaps, and to 0.5% in the narrower. In one more it ended in another electronic state, and was 55% higher. A barrier that rests on an extended curve is rough. Searching 47 defects again, with three times the random moves, found a state that was over 0.1 eV lower at 5 of their 154 stable charges (3%), all in oxides.", "definitions": "Q is the mass-weighted distance along the straight line from the higher charge's minimum (x = 0) to the lower's (x = 1). A charge's relaxation energy is its energy at the other's structure above its own minimum. Its phonon energy is from the cell's curvature along Q about that minimum, and its Huang–Rhys factor counts the phonons in its relaxation. A barrier on the curves is the least classical energy at which the two states meet, with the carrier at its band's edge. Tunnelling or a crossing off the line can make a real activation energy far lower, and a repulsive centre's field adds to it. Marcus's is (released − λ)²/4λ, for the mean relaxation energy λ, where the two are within twofold. A capture is inverted if it releases more than the final charge's relaxation energy. Light's energies are vertical ones, between the level and that band's edge. They're given where they lie in the gap and both charges keep the carrier on the defect, and don't show that it glows. A width is at half height, for a Gaussian. It takes one vibration along the line for all those in the cell, and so is narrower than they would give wherever soft and stiff ones both take part. A cross-section is for direct capture by many phonons alone, into one final structure, and is the coefficient over √(3kT/m), with the density-of-states mass. It leaves out capture through excited or hydrogen-like states, other vibrations, Auger capture and light, so a real one can be far larger. The carrier is taken to be in its band, though many oxides trap holes by themselves. A host's atom between the sites, with an empty site beside it, has sometimes just swung aside by about 1 Å, with its bonds whole. A small v is a vacancy.", "notes_with_values_in_HSE06_unless_they_name_another_method": ["Some of these results are doubtful; see the notes after them."], "band_gap_eV": {"HSE06": 5.77, "DD-r²SCAN": 6.95, "HISS": 6.62, "r²SCAN": 4.99}, "level_above_valence_band_eV": {"HSE06": 0.92, "DD-r²SCAN": 1.28, "HISS": 1.22, "r²SCAN": 0.28}, "distance_between_the_minima_u½Å": {"HSE06": 4.15, "DD-r²SCAN": 4.11, "HISS": 4.1, "r²SCAN": 4.14}, "longest_move_of_an_atom_Å": {"HSE06": 0.54, "DD-r²SCAN": 0.54, "HISS": 0.53, "r²SCAN": 0.55}, "part_of_each_relaxation_energy_from_ions_beyond_the_cell_eV": 0.21, "states": [{"charge": 2, "net_spin_μB": 0, "structure_in_HSE06": "One C lies between the sites, with 2 N at 1.38 Å and 2 Si at 2.05 Å.", "relaxation_energy_eV": {"HSE06": 1.01, "DD-r²SCAN": 1.01, "HISS": 1.03, "r²SCAN": 0.87}, "phonon_energy_meV": {"HSE06": 41, "DD-r²SCAN": 41, "HISS": 42, "r²SCAN": 39}, "Huang_Rhys_factor": {"HSE06": 21.0, "DD-r²SCAN": 21.0, "HISS": 21.0, "r²SCAN": 19.0}}, {"charge": 1, "net_spin_μB": 1, "structure_in_HSE06": "One C lies between the sites, with 2 N at 1.36 to 1.50 Å and 1 Si at 1.82 Å. Of the host's other atoms, these have drawn apart: Si–N from 1.73 to 2.59 Å.", "relaxation_energy_eV": {"HSE06": 1.55, "DD-r²SCAN": 1.68, "HISS": 1.78, "r²SCAN": 1.48}, "phonon_energy_meV": {"HSE06": 48, "DD-r²SCAN": 50, "HISS": 52, "r²SCAN": 47}, "Huang_Rhys_factor": {"HSE06": 29.0, "DD-r²SCAN": 31.0, "HISS": 32.0, "r²SCAN": 29.0}}], "electron_capture": {"reaction": "C_i(+2) + e⁻ → C_i(+1)", "centre": "attractive", "energy_released_eV": {"HSE06": 4.85, "DD-r²SCAN": 5.67, "HISS": 5.41, "r²SCAN": 4.71}, "barrier_on_the_curves_eV": {"HSE06": "not found, as the level stops moving", "DD-r²SCAN": "not found, as the level stops moving", "HISS": "not found, as the level stops moving", "r²SCAN": "not found, as the level stops moving"}, "Marcus's_barrier_eV": {"HSE06": 2.49, "DD-r²SCAN": "over 2.5", "HISS": "over 2.5", "r²SCAN": "over 2.5"}, "emitted_light_eV": {"HSE06": 3.3, "DD-r²SCAN": 3.99, "HISS": 3.63, "r²SCAN": 3.23}, "its_width_at_0_K_eV": {"HSE06": 0.4, "DD-r²SCAN": 0.4, "HISS": 0.4, "r²SCAN": 0.4}, "absorbed_light_that_frees_the_carrier_eV": {"DD-r²SCAN": 6.68, "HISS": 6.44}, "no_cross_section": "The curves give none."}, "hole_capture": {"reaction": "C_i(+1) + h⁺ → C_i(+2)", "centre": "repulsive", "energy_released_eV": {"HSE06": 0.92, "DD-r²SCAN": 1.28, "HISS": 1.22, "r²SCAN": 0.28}, "barrier_on_the_curves_eV": {"HSE06": 0.01, "DD-r²SCAN": 0.04, "HISS": 0.02}, "Marcus's_barrier_eV": {"HSE06": 0.03, "DD-r²SCAN": 0.0, "HISS": 0.01, "r²SCAN": 0.17}, "emitted_light_eV": {"DD-r²SCAN": 0.27, "HISS": 0.19}, "absorbed_light_that_frees_the_carrier_eV": {"HSE06": 2.47, "DD-r²SCAN": 2.96, "HISS": 3.0, "r²SCAN": 1.76}, "direct_multiphonon_cross_section_at_300_K_cm²": {"HSE06": 1.4e-18, "DD-r²SCAN": 5.6e-19, "HISS": 8.3e-19, "r²SCAN": 8.4e-22}, "its_range_among_the_hybrids_in_decades": 0.4, "in_HSE06": {"coupling_eV_per_u½Å": 0.013, "coupling_taken_at": "C_i(+2)", "Sommerfeld_factor_at_300_K": 0.00019, "coefficient_at_300_K_cm³_per_s": 1.6e-11, "cross_section_cm²": {"150 K": 1.1e-19, "450 K": 4.2e-18}, "its_activation_energy_near_300_K_eV": 0.08}}, "agreement_between_methods": {"the_level_lies": {"in the gap's lower half": "HSE06, DD-r²SCAN, HISS and r²SCAN"}, "the_electron's_capture_is": {"inverted": "HSE06, DD-r²SCAN, HISS and r²SCAN"}, "the_hole's_capture_is": {"not inverted": "HSE06 and r²SCAN", "inverted": "DD-r²SCAN and HISS"}, "range_of_λ_among_the_hybrids_as_percent_of_its_mean": 9}, "atoms_in_HSE06": {"orbital_that_takes_the_carrier": "By Löwdin's projections at x = 0.4 and one k-point, which can make like atoms differ, it has 57% on C1 (mostly p), 8% on N2 (mostly p) and 6% on N3 (mostly p), and 1% on the half of the atoms that is furthest from the defect.", "bonds_and_near_distances_that_change_most_Å_from_+2_to_+1": ["Si2–N2 1.951 → 2.589", "Si1–C1 2.049 → 2.407", "Si2–C1 2.053 → 1.823", "Si3–N2 1.937 → 1.715", "Si4–N2 1.852 → 1.724", "N1–C1 1.379 → 1.500"], "columns": "atom | place at x = 0, in Å from the defect's middle | move to x = 1, in Å | moments at x = 0 and 1, in μB | Bader charges likewise", "nearest_atoms": ["C1 | 0.00 0.00 0.00 | -0.18 0.31 -0.41 | 0.00 0.51 | 0.45 -0.03", "N1 | 0.30 0.51 1.25 | -0.16 -0.06 -0.19 | 0.00 0.06 | -1.93 -1.98", "N2 | 0.29 0.50 -1.25 | 0.46 0.12 -0.10 | 0.00 0.09 | -1.93 -1.99", "Si1 | -1.46 -0.34 1.40 | -0.08 0.01 0.07 | 0.00 0.02 | 3.17 3.17", "Si2 | -1.46 -0.34 -1.40 | -0.17 -0.05 0.15 | 0.00 0.05 | 3.17 3.15", "N3 | -2.31 0.22 0.00 | -0.26 -0.26 0.14 | 0.00 0.02 | -2.33 -2.38", "Si3 | 1.83 -0.66 -1.48 | 0.09 0.04 -0.01 | 0.00 0.03 | 3.17 3.20", "Si4 | 0.50 2.33 -1.45 | 0.07 0.01 -0.03 | 0.00 0.04 | 3.18 3.19"]}, "curves_in_HSE06": {"columns": "x | Q in u½Å | the cell's energy in eV above its own minimum, of C_i(+2) | of C_i(+1). Brackets mark a point that the curve leaves out, as one charge's electrons are changing their state there or before it, and a dash one that wasn't obtained.", "points": ["-0.64 | -2.67 | 2.639 | 4.078", "-0.50 | -2.08 | 1.432 | 2.883", "-0.35 | -1.46 | 0.620 | 2.073", "-0.26 | -1.06 | 0.300 | 1.746", "0.00 | 0.00 | 0.000 | 1.339", "0.20 | 0.83 | 0.102 | 1.202", "0.40 | 1.66 | 0.280 | 0.961", "0.60 | 2.49 | 0.414 | 0.569", "0.80 | 3.32 | 0.536 | 0.175", "1.00 | 4.15 | 0.807 | 0.000", "1.19 | 4.92 | 1.344 | 0.187", "1.33 | 5.52 | 1.995 | 0.608", "1.50 | 6.22 | 2.998 | 1.394", "1.68 | 6.97 | 4.344 | 2.578"]}, "host_crystal": {"primitive_cell_Å": ["0.0000 0.0000 -2.9061", "3.8027 -6.5865 0.0000", "-7.6055 0.0000 0.0000"], "supercell_matrix": [[0, 2, 1], [0, 1, -1], [-4, -1, 0]], "nearest_image_Å": 13.2, "means_over_directions_in_r²SCAN": {"optical_permittivity": 4.02, "static_permittivity": 7.75, "mean_longitudinal_optical_phonon_meV": 130}, "masses_of_one_band_and_valley_in_HSE06": {"electron": {"density_of_states": 0.71, "harmonic_mean": 0.47}, "hole": {"density_of_states": 1.0, "harmonic_mean": 0.96}}}, "notes_on_the_results": {"notes_with_values_in_HSE06_unless_they_name_another_method": ["When the lowest C_i(+1) was given a hole, it relaxed to a state 0.06 eV above the lowest C_i(+2).", "In HSE06, DD-r²SCAN, HISS and r²SCAN the level stops moving along the line before it reaches the conduction band. An excited state, which an extended curve may follow, or other motions could still take it there, so this doesn't show that electrons are captured slowly."]}, "run_times": ["HSE06 relaxation and search for lower electronic states in our DFT code, 4 runs (169 atoms): 19 to 27 s each on one H200.", "HSE06 in our DFT code: both charges' relaxations, the points of both curves, and the searches for lower electronic states (169 atoms): 115 s on one H200.", "HSE06 relaxation of the perfect supercell, and band edges in the primitive cell, in our DFT code (168 atoms): 27 s on one H200.", "HSE06 electron–phonon couplings with the band edges in our DFT code (169 atoms): 89 s on one H200.", "DD-r²SCAN in our DFT code: both charges' relaxations, the points of both curves, and the searches for lower electronic states (169 atoms): 174 s on one H200.", "DD-r²SCAN relaxation of the perfect supercell, and band edges in the primitive cell, in our DFT code (168 atoms): 17 s on one H200.", "HISS in our DFT code: both charges' relaxations, the points of both curves, and the searches for lower electronic states (169 atoms): 181 s on one H100.", "HISS relaxation of the perfect supercell, and band edges in the primitive cell, in our DFT code (168 atoms): 37 s on one H200.", "r²SCAN in our DFT code: both charges' relaxations, the points of both curves, and the searches for lower electronic states (169 atoms): 532 s on 32 vCPUs (AMD EPYC).", "r²SCAN relaxation of the perfect supercell, and band edges in the primitive cell, in our DFT code (168 atoms): 12 s on 32 vCPUs (AMD EPYC)."]}